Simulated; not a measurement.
{"formula": "Cu4SiP8", "space_group": "I4_1/a", "property": "point defect", "of": {"defect": "C on P's site", "site": ["P", "16f", 0.1536, 0.4776, 0.1041]}, "method": {"name": "HSE06 supercell at one k-point, with the atoms held where r²SCAN left them after a search in PBEsol, and corrected for its size", "program": "VASP 6.6.1, with our DFT code for the band gap and the permittivities, our DFT code for the step to the valence-band top, and pydefect 0.10.1 for the correction", "known_error": "Only two deep acceptors' levels were checked, which were 0.06 and 0.13 eV deeper than measured. Any check of this hybrid's levels against measurement, here or in the notes, used r²SCAN's step from the supercell's highest filled level to the valence-band top. None was repeated with the hybrid's own step, which is used here. That step is calculated in our DFT code, and is taken to be the same in VASP."}, "notes": ["Charges from +1 to −1 were calculated, in a supercell of 78 atoms whose images lie 12.1 Å apart. There, at one mean-value k-point, away from Γ, VASP relaxed eleven defect structures with PBEsol, and then, with r²SCAN, the best at each charge that the defect held. A relaxation stops, often at its first step in the second functional, once it is predicted to gain under 4 meV more in the first or 8 meV in the second, and that gain is counted. One that runs out of steps may have up to 50 meV left. The size correction (after Kumagai and Oba) uses a static permittivity of 15.1 to 15.5 by axis. Of two sites it is on the one that is lowest at a charge of −1, by 0.39 eV in PBEsol. Its other charges were started only there, and on another site its levels may differ.", "Only the nearest neighbours are listed, so longer bonds may be left out.", "The remaining notes are on the crystal's structure and ground state.", "The gap in r²SCAN is typically 20 to 30% too narrow, by our tests."], "caution": "Some of these results are doubtful; see the notes after them.", "structure": {"origin_choice": 2, "cell": {"a": 12.182, "c": 5.7}, "sites": [["Cu", "16f", 0.0121, 0.0481, 0.6893], ["Si", "4a", 0, 0.25, 0.125], ["P", "16f", 0.0886, 0.1356, 0.3715], ["P", "16f", 0.1536, 0.4776, 0.1041]], "relaxed_in": "r²SCAN", "starting_structure": "a calculated one from the Materials Project"}, "values": {"host_band_gap_eV": 1.92, "stable_charges": [0, -1], "transition_levels": [{"charges": "0/-1", "above_valence_band_eV": null, "below_conduction_band_eV": null}]}, "ground_state": {"method": "r²SCAN", "program": "our DFT code", "energy_above_hull_meV_per_atom": 8, "magnetic_order": "none"}, "notes_on_the_results": {"notes": ["VASP then ran HSE06 on two of the defect's structures and on the perfect cell, with the atoms held. Those are the states that were stable in r²SCAN or might become so, and the hybrid hasn't tested any other charge. The valence-band top is the perfect cell's highest level, moved by HSE06's own step from its k-point to the true top, and the gap of 1.9 eV is HSE06's by our DFT code. The step from the perfect cell's highest filled level to the valence-band top is 0.23 eV, by two HSE06 runs in our DFT code on r²SCAN's structures: the perfect supercell at its one k-point, and the crystal's own cell on a k-mesh. Having only one k-point shifts that level, usually downwards through the exact exchange, and counting the step from it cancels that error.", "A carrier is widely spread in the hybrid. In so small a cell its exchange with itself and the size correction then make its level too deep, so that isn't settled. In our tests such acceptors came out 0.15 to 0.35 eV deeper than measured.", "As the Fermi level rises through the gap, the defect's charge goes from 0 to −1. (0/−1) isn't settled, and came out 0.17 eV above the valence-band top and 1.75 eV below the conduction-band bottom. No positive state was found to be stable in the gap.", "Counting from the valence-band top, the study from r²SCAN's energies, in the same gap, has (0/−1) at 0.07 eV.", "At a charge of −1, it has 3 P at 1.84 to 1.88 Å and 1 Cu at 2.09 Å, where P had 3 P at 2.18 to 2.22 Å and 1 Cu at 2.26 Å. At a charge of 0, with one unpaired electron and 34% of the atoms' spin on one P, one C and three Cu, it has 3 P at 1.85 Å and 1 Cu at 2.11 Å, where P had 3 P at 2.18 to 2.22 Å and 1 Cu at 2.26 Å.", "At a charge of 0 a carrier has a wide orbital, which in so small a cell gains up to 0.10 eV too much by exchange with itself, so it may be bound that much less."]}, "run_times": {"this_property": ["Our DFT code, r²SCAN single point (26 atoms, 24 k-points): 16 s on 4 vCPUs (AMD EPYC).", "Our DFT code, HSE06 single point with band energies (26 atoms, 45 k-points, bands at 4 k-points): 5.0 min on 16 vCPUs (AMD EPYC).", "Our DFT code, r²SCAN single point with band energies (26 atoms, 45 k-points, bands at 4 k-points): 15 s on 4 vCPUs (AMD EPYC).", "Our DFT code, r²SCAN DFPT Γ-point phonons, permittivity and Born charges with their ground state (26 atoms, 45 k-points, further k-points of its own for the field's response): 1.7 min on 16 vCPUs (AMD EPYC).", "pydefect, finite-size charge corrections, 11 runs: 2 to 3 s each on 4 vCPUs (AMD EPYC), summing to 24 s.", "Our DFT code, HSE06 single point of the perfect supercell for the step to the valence-band top (78 atoms, 1 k-point): 34 s on 16 vCPUs (Intel Xeon).", "Our DFT code, HSE06 single point with band edges for the step to the valence-band top (26 atoms, 45 k-points): 42 s on 16 vCPUs (Intel Xeon).", "Its runs, timed or not, include those on the perfect crystal, and the semilocal search for the defect's structures."]}}